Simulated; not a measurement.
{"formula": "Ca4BiPO", "space_group": "I4mm", "property": "dielectric response", "method": {"name": "r²SCAN perturbation theory, at 0 K", "program": "dft", "known_error": "In our tests against measurements, in r²SCAN, electronic permittivities of main-group and closed-shell compounds were typically 4% too high (65 crystals), and static ones from 20 to 40 were 16% off (20, mostly measured at room temperature)."}, "notes": ["In our tests on crystals that have gaps under 1.5 eV and no Pb or Bi, the electronic permittivity was up to 40% off.", "The indices and the reflectance, at normal incidence, hold well below the gap and above the vibrations, and the polarisability is by Clausius and Mossotti's relation. A single permittivity is a mean over directions, and the single index and the reflectance follow from the mean electronic permittivity. The principal indices are listed lowest first, and the birefringence is their spread.", "Tensors have x along a and y in the plane of a and b, and a Born tensor is that of the atom at its site's listed position, with a row for each direction of the field. An element's sites are numbered in the structure's order.", "The listed frequencies are harmonic, at Γ and transverse, with each degenerate set given once. Stability away from Γ wasn't calculated.", "The static permittivity is for a cell that keeps its shape, so it leaves out any part from a piezoelectric strain.", "The values leave out spin–orbit coupling.", "The remaining notes are on the crystal's structure and ground state.", "Without spin–orbit coupling, the gap in r²SCAN of a compound of Pb, Bi or Po can be far wider than the real one, as it is in PbTe and Bi₂Te₃.", "With spin–orbit coupling a gap in r²SCAN is usually too narrow, so it needn't be nearer the real one than the gap without."], "caution": "Some of these results are doubtful; see the notes after them.", "structure": {"cell": {"a": 4.585, "c": 16.238}, "sites": [["Ca", "2a", 0, 0, 0], ["Ca", "2a", 0, 0, 0.3528], ["Ca", "4b", 0, 0.5, 0.1549], ["Bi", "2a", 0, 0, 0.8031], ["P", "2a", 0, 0, 0.5308], ["O", "2a", 0, 0, 0.1409]], "relaxed_in": "r²SCAN", "starting_structure": "a calculated one from the Open Quantum Materials Database"}, "values": {"static_permittivity": 20.5, "electronic_permittivity": 7.47, "ionic_permittivity": 13.0, "refractive_index": 2.73, "principal_refractive_indices": [2.666, 2.767, 2.767], "birefringence": 0.101, "reflectance_below_the_gap": 0.216, "electronic_polarisability_Å3_per_formula_unit": 27.9, "static_permittivity_tensor": [[23.5, 0, 0], [0, 23.5, 0], [0, 0, 14.3]], "electronic_permittivity_tensor": [[7.66, 0, 0], [0, 7.66, 0], [0, 0, 7.11]], "born_charges_e": [{"site": "Ca1", "mean": 2.4, "tensor": [[2.35, 0, 0], [0, 2.35, 0], [0, 0, 2.51]]}, {"site": "Ca2", "mean": 2.19, "tensor": [[2.36, 0, 0], [0, 2.36, 0], [0, 0, 1.85]]}, {"site": "Ca3", "mean": 2.29, "tensor": [[2.62, 0, 0], [0, 1.91, 0], [0, 0, 2.33]]}, {"site": "Bi", "mean": -2.74, "tensor": [[-2.82, 0, 0], [0, -2.82, 0], [0, 0, -2.58]]}, {"site": "P", "mean": -3.27, "tensor": [[-3.11, 0, 0], [0, -3.11, 0], [0, 0, -3.6]]}, {"site": "O", "mean": -3.15, "tensor": [[-3.31, 0, 0], [0, -3.31, 0], [0, 0, -2.83]]}], "infrared_active_frequencies_cm-1": [83, 104, 125, 145, 153, 172, 241, 253, 275, 350, 378], "permittivity_that_each_adds": [1.83, 4.12, 0.8, 0.2, 0.01, 3.26, 0.89, 0.3, 0.23, 0.48, 0.88], "other_optical_frequencies_cm-1": [139], "highest_polar_longitudinal_frequency_cm-1": 418}, "ground_state": {"method": "r²SCAN", "program": "dft", "energy_above_hull_meV_per_atom": 7, "magnetic_order": "none"}, "notes_on_the_results": {"notes": ["The k-mesh may be coarse for the vibrations. It wasn't refined further, since a small error in their forces would change the static permittivity by under 4%.", "Of the 13.0 that the ions add to the mean permittivity, 4.12 comes from the vibration at 104 cm⁻¹ (kinetic energy 70% Ca and 27% P), 3.26 from that at 172 cm⁻¹ (54% P and 45% Ca) and 1.83 from that at 83 cm⁻¹ (50% Ca and 41% Bi). The polar vibrations' mean frequency, weighted by what each adds and taken over inverse squares, is 124 cm⁻¹.", "The lowest optical vibration's kinetic energy is 50% Ca and 41% Bi, and the highest one's 78% O and 21% Ca."]}, "run_times": {"this_property": ["r²SCAN DFPT Γ-point phonons, permittivity and Born charges with their ground state (7 atoms, 100 k-points, 600-point k-mesh for the density and further k-points of its own for the field's response): 68 s on 16 vCPUs (Intel Xeon)."]}}